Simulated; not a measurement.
{"formula": "Y4CoGe8", "space_group": "Pmm2", "property": "Bader charges", "method": {"name": "r²SCAN, with Bader's analysis of the density", "program": "our DFT code", "known_error": "In our tests on over 100 crystals, our DFT code's and VASP's mean charges of an element differed by 0.01 e in the median, and by about 0.3 e at most, in perchlorates, where our DFT code's match a calculation with all the electrons."}, "notes": ["Sites are numbered by element in the order of the structure's list, and are given only where an element's atoms differ by 0.05 e or more.", "A Bader charge is not an oxidation state: in a salt it's usually smaller, and in an alloy it also counts how the atoms share the space.", "Our own script averages the atoms' charges, and gives any maximum of the density on a bond between two like atoms of a non-metal or metalloid to those atoms.", "Electrons between the atoms, as in an electride, count as an atom's unless the density has a maximum there.", "The remaining notes are on the crystal's structure and ground state.", "r²SCAN puts the magnetic metals Cr, Fe and Co too low in energy beside many of their compounds, so one that has been made can seem unstable, most of all where that element is among its competing phases."], "caution": "The crystal's structure or ground state is in some doubt; see the notes after the results.", "structure": {"cell": {"a": 3.967, "b": 4.08, "c": 16.257}, "sites": [["Y", "1a", 0, 0, 0], ["Y", "1b", 0, 0.5, 0.5001], ["Y", "1c", 0.5, 0, 0.2109], ["Y", "1d", 0.5, 0.5, 0.7126], ["Co", "1a", 0, 0, 0.7951], ["Ge", "1a", 0, 0, 0.3595], ["Ge", "1a", 0, 0, 0.6539], ["Ge", "1b", 0, 0.5, 0.1553], ["Ge", "1b", 0, 0.5, 0.8643], ["Ge", "1c", 0.5, 0, 0.5561], ["Ge", "1c", 0.5, 0, 0.8632], ["Ge", "1d", 0.5, 0.5, 0.0559], ["Ge", "1d", 0.5, 0.5, 0.3522]], "relaxed_in": "r²SCAN", "starting_structure": "a calculated one from the Alexandria database"}, "values": {"mean_charges_e": {"Y": 1.66, "Co": -0.57, "Ge": -0.76}, "charges_of_unlike_sites_e": {"Y1": 1.63, "Y2": 1.64, "Y3": 1.65, "Y4": 1.7, "Ge1": -0.66, "Ge2": -0.94, "Ge3": -0.97, "Ge4": -0.47, "Ge5": -0.95, "Ge6": -0.43, "Ge7": -0.97, "Ge8": -0.67}, "mean_basin_volumes_Å3": {"Y": 15.6, "Co": 14.0, "Ge": 23.4}}, "ground_state": {"method": "r²SCAN", "program": "our DFT code", "energy_above_hull_meV_per_atom": 33, "magnetic_order": "antiferromagnetic", "kind_of_order_is_decided_in_this_method": false}, "notes_on_the_results": {"notes": ["The remaining notes are on the crystal's structure and ground state.", "The magnetic order is undecided, since the lowest states are too close to rank with confidence. Only some starts reach its moments, and DFT often gives such a metal moments that the real one lacks, so this one's may not be real."]}, "run_times": {"this_property": ["Our DFT code, r²SCAN single point with Bader charges (26 atoms, 180 k-points, spin-polarised): 2.3 min on 16 vCPUs (AMD EPYC)."]}}